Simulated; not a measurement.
{"formula": "Li2AuBi", "space_group": "F-43m", "property": "band gap", "method": {"name": "HSE06, without phonons or spin–orbit coupling, but for the values that name the coupling", "program": "dft", "known_error": "In our tests HSE06 closed several narrow gaps, of up to 0.3 eV, and an optical one of 0.75 eV. A zero can also be false where the real crystal has a lower symmetry."}, "structure": {"cell": {"a": 6.742}, "sites": [["Li", "4a", 0, 0, 0], ["Li", "4c", 0.25, 0.25, 0.25], ["Au", "4b", 0.5, 0.5, 0.5], ["Bi", "4d", 0.75, 0.75, 0.75]], "relaxed_in": "r²SCAN", "starting_structure": "a measured one from the Crystallography Open Database"}, "values": {"band_gap_eV": 0.0, "band_gap_with_spin_orbit_eV": 0.0}, "ground_state": {"method": "r²SCAN", "program": "dft", "energy_above_hull_meV_per_atom": 30, "band_gap_eV": 0.0, "band_gap_with_spin_orbit_eV": 0.0, "magnetic_order": "none"}, "notes_on_the_results": {"notes": ["When HSE06 is made self-consistent with spin–orbit coupling, there is still no gap.", "The remaining notes are on the crystal's structure and ground state.", "Spin–orbit coupling takes the ground state's density of states at the Fermi level from 0.10 to 0.07 per eV per atom."]}, "run_times": {"this_property": ["HSE06 single point with band energies (4 atoms, 6×6×6 k-mesh, bands at 1 k-point): 15 s on 16 vCPUs (AMD EPYC).", "r²SCAN+SOC single point with band energies (4 atoms, 7×7×7 k-mesh, with a search for the band edges over many further k-points): 8 s on 4 vCPUs (AMD EPYC).", "HSE06+SOC single point (4 atoms, 6×6×6 k-mesh): 33 s on 16 vCPUs (AMD EPYC).", "Together these used 13 vCPU-minutes."]}}